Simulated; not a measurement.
{"formula": "TbHoSi2O7", "space_group": "C2", "property": "refractive index and optical absorption", "method": {"name": "r²SCAN by independent particles, moved to HSE06's gap, without excitons, local fields, phonons or spin–orbit coupling", "program": "our DFT code", "known_error": "We have no test with 4f electrons held in the core, and in our tests on 54 other crystals with direct gaps over 1.2 eV, it missed the refractive index measured below the gap by 3% on average."}, "notes": ["The 4f electrons of Tb and Ho are held in the core, so every transition from or to them is missing, and the real crystal can absorb light below these onsets.", "The onsets share the error of HSE06's gap. In our tests on 19 crystals other than halides to which it gave over 6 eV, HSE06 missed the measured gap, mostly an edge of absorption, by 0.65 eV on average, and was usually too narrow.", "The remaining notes are on the crystal's structure and ground state.", "Tb and Ho are calculated as trivalent, with their 4f electrons held in the core, so those moments and levels are left out. Their PAW files are pslibrary's, regenerated with an added f projector that was set by agreement with VASP.", "Tb's filled 4f level can really lie above the anions' bands, and narrow the gap greatly.", "The gap in r²SCAN is usually too narrow, unless a real 4f level lies inside it."], "structure": {"cell": {"a": 6.879, "b": 8.975, "c": 4.732, "beta": 101.71}, "sites": [["Tb", "2a", 0, 0, 0], ["Ho", "2a", 0, 0.3877, 0], ["Si", "4c", 0.2183, 0.6961, 0.4133], ["O", "2b", 0, 0.7039, 0.5], ["O", "4c", 0.12, 0.1952, 0.2852], ["O", "4c", 0.2322, 0.5459, 0.2242], ["O", "4c", 0.2406, 0.8439, 0.2215]], "relaxed_in": "r²SCAN", "starting_structure": "a calculated one from the Alexandria database"}, "values": {"refractive_index_at_long_wavelengths": 1.71, "electronic_permittivity": 2.94, "refractive_index_at_589_nm": 1.73, "refractive_index_at_589_nm_by_polarisation": {"at 3° from c": 1.7, "along b": 1.74, "nearly perpendicular to the bc plane": 1.75}, "birefringence_at_long_wavelengths": 0.054, "birefringence_at_589_nm": 0.057, "abbe_number": 65, "onset_of_direct_absorption_at_1_per_μm_eV": 7.23, "onset_above_band_gap_eV": 0.71, "onset_of_direct_absorption_at_10_per_μm_eV": 7.71, "direct_absorption_at_589_nm_per_μm": 0, "efficiency_of_an_ideal_solar_cell_0.5_μm_thick_by_direct_absorption_percent": 0.0}, "ground_state": {"method": "r²SCAN", "program": "our DFT code", "energy_above_hull_meV_per_atom": 2, "magnetic_order_without_4f_moments": "none"}, "notes_on_the_results": {"notes": ["Every transition is moved up by 1.14 eV, which makes the least direct gap 6.52 eV, as in HSE06. That is also its band gap.", "The transition across r²SCAN's least direct gap, at Γ, is weak: its Kane energy 2|p|²/m is 0.41 eV, as a mean over polarisations. The first transition at that point whose mean Kane energy is 1 eV or more lies 0.99 eV higher.", "Direct absorption that is under 1 per μm, but can still matter in a thick piece, begins at the least direct gap of 6.52 eV.", "Some polarisation reaches 1 per μm at 6.67 eV, and at 7.59 eV all of them do, a spread of 0.92 eV. The first polarisation lies at 32° from a and the last perpendicular to the ab plane, 56° apart.", "Up to 14 eV, the mean ε₂, smoothed by 0.1 eV, has a peak of 4.3 at 11.8 eV."]}, "run_times": {"this_property": ["Our DFT code, HSE06 single point with band energies (11 atoms, 36 k-points, bands at 4 k-points): 56 s on 16 vCPUs (Intel Xeon).", "Our DFT code, r²SCAN single point with independent-particle optics (11 atoms, 120 k-points, 60-point k-mesh for the optics, 78 bands, k·p interpolation between the k-points): 55 s on 4 vCPUs (Intel Xeon).", "Our DFT code, r²SCAN single point with independent-particle optics (11 atoms, 120 k-points, 1 k-point for the optics, 31 empty bands): 23 s on 4 vCPUs (Intel Xeon).", "Together these used 20 vCPU-minutes."]}}